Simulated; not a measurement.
{"formula": "W3Te2Se4", "space_group": "P-6m2", "property": "refractive index and optical absorption", "method": {"name": "r²SCAN with spin–orbit coupling, by independent particles, with the shift that would give HSE06's gap without the coupling, and without excitons, local fields or phonons", "program": "dft", "known_error": "In our tests it missed 15 measured gaps of compounds of Tl, Pb or Bi by 0.4 eV on average, mostly too low, and eight refractive indices were 4% too high."}, "notes": ["Each transition is smeared by 0.1 eV, which limits how well an onset is placed.", "Local fields would lower the index and the absorption most for light polarised perpendicular to its layers. In our tests on four layered semiconductors, that index less the one within the layers was 0.2 to 0.6 too high, so a large birefringence may be half the real one, and a small one many times too small or of the wrong sign.", "The onsets share the error of HSE06's gap. In our tests on 150 semiconductors to which it gave 1 to 4 eV, HSE06 missed the measured gap by 0.3 eV on average, and was up to about 1 eV too narrow in ionic ones.", "The remaining notes are on the crystal's structure and ground state.", "Without spin–orbit coupling, a narrow gap in r²SCAN+rVV10 of a compound of Sb, Te, Hg or Tl can be too wide as well as too narrow.", "With spin–orbit coupling a gap in r²SCAN+rVV10 is usually too narrow, so it needn't be nearer the real one than the gap without."], "caution": "Some of these results are doubtful; see the notes after them.", "structure": {"cell": {"a": 3.373, "c": 20.91}, "sites": [["W", "1a", 0, 0, 0], ["W", "2h", "1/3", "2/3", 0.3295], ["Te", "2h", "1/3", "2/3", 0.0893], ["Se", "2g", 0, 0, 0.251], ["Se", "2g", 0, 0, 0.4079]], "relaxed_in": "r²SCAN+rVV10", "starting_structure": "a calculated one from the Alexandria database"}, "values": {"refractive_index_at_long_wavelengths": 3.58, "electronic_permittivity": 12.8, "refractive_index_at_589_nm": 4.16, "refractive_index_at_589_nm_by_polarisation": {"across c": 4.51, "along c": 3.4}, "birefringence_at_long_wavelengths": 0.774, "birefringence_at_589_nm": 1.11, "abbe_number": null, "onset_of_direct_absorption_at_1_per_μm_eV": 1.38, "onset_above_band_gap_eV": 0.53, "onset_of_direct_absorption_at_10_per_μm_eV": 1.88, "direct_absorption_at_589_nm_per_μm": 17, "efficiency_of_an_ideal_solar_cell_0.5_μm_thick_by_direct_absorption_percent": 18.0}, "ground_state": {"method": "r²SCAN+rVV10", "program": "dft", "energy_above_hull_meV_per_atom": 50, "magnetic_order": "none"}, "notes_on_the_results": {"notes": ["Every transition is moved up by 0.30 eV, which without the coupling would make the least direct gap 1.10 eV, as in HSE06. The coupling narrows r²SCAN's least direct gap by 0.25 eV, to 0.55 eV, which the shift makes 0.85 eV. It narrows r²SCAN's band gap by 0.25 eV, and the same change turns the 1.10 eV in HSE06 into 0.85 eV.", "Direct absorption that is under 1 per μm, but can still matter in a thick piece, begins at the least direct gap of 0.85 eV.", "Some polarisation reaches 1 per μm at 1.36 eV, and at 1.67 eV all of them do, a spread of 0.31 eV. By axis, it is first reached at 1.36 eV across c and 1.67 eV along c.", "Up to 8 eV, the mean ε₂, smoothed, has peaks of 14 at 3.0 eV and 13 at 5.0 eV.", "Light of 589 nm lies above the direct gap, so the index there is the real part of a complex one, which we haven't tested and which can change fast with the wavelength. The mean index rises by 0.0268 from 656 to 486 nm, for an Abbe number of 118.0, which doesn't count, since the crystal absorbs at or near those wavelengths.", "Sunlight (AM1.5G) offers 52.3 mA/cm² above the band gap of 0.85 eV, of which a film 500 nm thick on a mirror, with no reflection at its front, absorbs 35.3. With only the radiative loss of a perfect absorber with that gap, a film's efficiency would be 18.0%.", "Without the coupling, by the same functional and shift, absorption would reach 1 per μm at 1.61 eV, which is 0.51 eV above its band gap of 1.10 eV; the spread between polarisations would be 0.38 eV; at 589 nm the absorption would be 14 per μm and the index 4.10; a film's efficiency would be 20.0%."]}, "run_times": {"this_property": ["r²SCAN single point, 2 runs (9 atoms): 12 s (98 k-points) and 16 s (242 k-points) on 4 vCPUs (AMD EPYC).", "r²SCAN single point with band energies, 2 runs (9 atoms, 98 k-points): 12 s (bands at 6 k-points) and 16 s (bands at 39 k-points) on 4 vCPUs (AMD EPYC).", "HSE06 single point with band energies (9 atoms, 128 k-points, bands at 3 k-points): 45 s on 16 vCPUs (AMD EPYC).", "r²SCAN+SOC single point with band energies (9 atoms, 98 k-points, with a search for the band edges over many further k-points): 17 s on 16 vCPUs (AMD EPYC).", "r²SCAN+SOC single point with independent-particle optics (9 atoms, 200 k-points, 12,800-point k-mesh for the optics, 108 empty bands): 32 min on 32 vCPUs (AMD EPYC).", "r²SCAN single point with independent-particle optics (9 atoms, 200 k-points, 12,800-point k-mesh for the optics, 54 empty bands): 5.5 min on 16 vCPUs (AMD EPYC).", "r²SCAN single point with independent-particle optics (9 atoms, 162 k-points, 54 empty bands): 8.2 min on 4 vCPUs (AMD EPYC).", "Together these used 19 vCPU-hours."]}}